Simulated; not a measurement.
{"formula": "Ca3V10O25", "space_group": "P1", "property": "Bader charges", "method": {"name": "r²SCAN+U (U = 1 eV on V), with Bader's analysis of the density", "program": "our DFT code", "known_error": "In our tests on over 100 crystals, our DFT code's and VASP's mean charges of an element differed by 0.01 e in the median, and by about 0.3 e at most, in perchlorates, where our DFT code's match a calculation with all the electrons."}, "notes": ["Sites are numbered by element in the order of the structure's list, and are given only where an element's atoms differ by 0.05 e or more.", "A Bader charge is not an oxidation state: in a salt it's usually smaller, and in an alloy it also counts how the atoms share the space.", "Our own script averages the atoms' charges, and gives any maximum of the density on a bond between two like atoms of a non-metal or metalloid to those atoms.", "The remaining notes are on the crystal's structure and ground state.", "r²SCAN+U can choose the wrong magnetic order, or give one to a crystal that really has none.", "A U can give moments to a compound with one d electron that really has none, as it does the metal SrVO₃, and VO₂, whose ions really pair."], "caution": "The crystal's structure or ground state is in some doubt; see the notes after the results.", "values": {"mean_charges_e": {"Ca": 1.67, "V": 2.25, "O": -1.1}, "charges_of_unlike_sites_e": {"Ca1": 1.68, "Ca2": 1.67, "Ca3": 1.64, "Ca4": 1.64, "Ca5": 1.66, "Ca6": 1.73, "V1": 2.2, "V2": 2.33, "V3": 2.2, "V4": 2.2, "V5": 2.2, "V6": 2.22, "V7": 2.32, "V8": 2.2, "V9": 2.2, "V10": 2.33, "V11": 2.32, "V12": 2.18, "V13": 2.21, "V14": 2.2, "V15": 2.32, "V16": 2.31, "V17": 2.2, "V18": 2.34, "V19": 2.33, "V20": 2.2, "O1": -1.13, "O2": -1.2, "O3": -1.04, "O4": -1.16, "O5": -1.08, "O6": -1.06, "O7": -1.08, "O8": -1.16, "O9": -1.21, "O10": -1.05, "O11": -1.07, "O12": -1.22, "O13": -1.13, "O14": -1.06, "O15": -1.07, "O16": -1.02, "O17": -1.13, "O18": -1.06, "O19": -1.22, "O20": -1.02, "O21": -0.88, "O22": -1.22, "O23": -1.05, "O24": -1.13, "O25": -1.06, "O26": -1.02, "O27": -0.92, "O28": -1.13, "O29": -1.22, "O30": -1.06, "O31": -0.98, "O32": -1.22, "O33": -1.16, "O34": -1.06, "O35": -1.1, "O36": -1.06, "O37": -1.12, "O38": -1.0, "O39": -1.19, "O40": -1.12, "O41": -1.04, "O42": -1.2, "O43": -1.13, "O44": -1.06, "O45": -1.15, "O46": -1.05, "O47": -1.15, "O48": -1.14, "O49": -1.19, "O50": -1.05}, "mean_basin_volumes_Å3": {"Ca": 13.1, "V": 6.9, "O": 14.3}}, "structure": {"cell": {"a": 6.153, "b": 9.06, "c": 17.662, "alpha": 85.18, "beta": 87.86, "gamma": 78.31}, "sites": [["Ca", "1a", 0, 0, 0], ["Ca", "1a", 0.0647, 0.0142, 0.6962], ["Ca", "1a", 0.2379, 1.0208, 0.4987], ["Ca", "1a", 0.6296, -0.0147, 0.3941], ["Ca", "1a", 0.7915, -0.001, 0.203], ["Ca", "1a", 0.5301, 0.0034, 0.8423], ["V", "1a", 0.0689, 0.3481, 0.9048], ["V", "1a", 0.0729, 0.6636, 0.1253], ["V", "1a", 0.213, 0.3395, 0.3649], ["V", "1a", 0.1996, 0.6598, 0.5897], ["V", "1a", 0.2542, 0.3439, 0.7102], ["V", "1a", 0.2697, 0.6677, 0.9248], ["V", "1a", 0.4, 0.3438, 0.1642], ["V", "1a", 0.4121, 0.6602, 0.3875], ["V", "1a", 0.4563, 0.342, 0.5067], ["V", "1a", 0.4646, 0.6686, 0.7286], ["V", "1a", 0.6025, 0.3434, 0.9649], ["V", "1a", 0.6095, 0.663, 0.1845], ["V", "1a", 0.6635, 0.3508, 0.3026], ["V", "1a", 0.6561, 0.6649, 0.5278], ["V", "1a", 0.7865, 0.3443, 0.7685], ["V", "1a", 0.8005, 0.6665, 0.9839], ["V", "1a", 0.8658, 0.3433, 0.1027], ["V", "1a", 0.8798, 0.6424, 0.3272], ["V", "1a", 0.9892, 0.3589, 0.5661], ["V", "1a", 1.0015, 0.6615, 0.7882], ["O", "1a", 0.0425, 0.1642, 0.5828], ["O", "1a", 0.0803, 0.4056, 0.7989], ["O", "1a", 0.1676, 0.1637, 0.9123], ["O", "1a", 0.112, 0.6474, 1.0195], ["O", "1a", 0.1297, 0.4006, 0.1315], ["O", "1a", 0.1495, 0.6024, 0.3584], ["O", "1a", 0.1129, 0.8469, 0.5839], ["O", "1a", 0.1506, 0.3577, 0.4747], ["O", "1a", 0.1708, 0.6145, 0.6971], ["O", "1a", 0.2569, 0.8537, 0.9163], ["O", "1a", 0.2746, 0.1508, 0.3764], ["O", "1a", 0.2928, 0.3874, 0.602], ["O", "1a", 0.3081, 0.6346, 0.8199], ["O", "1a", 0.3255, 0.1601, 0.7365], ["O", "1a", 0.3333, 0.4078, 0.9346], ["O", "1a", 0.3325, 0.8455, 0.3886], ["O", "1a", 0.3595, 0.3708, 0.2676], ["O", "1a", 0.3425, 0.6094, 0.1545], ["O", "1a", 0.3759, 0.6101, 0.4973], ["O", "1a", 0.4121, 0.8552, 0.7326], ["O", "1a", 0.4554, 0.1613, 0.1697], ["O", "1a", 0.4919, 0.3932, 0.3973], ["O", "1a", 0.5203, 0.4035, 0.737], ["O", "1a", 0.5024, 0.6449, 0.6256], ["O", "1a", 0.5604, 0.6091, 0.9576], ["O", "1a", 0.5377, 0.157, 0.5053], ["O", "1a", 0.5436, 0.8452, 0.1762], ["O", "1a", 0.5602, 0.3688, 0.068], ["O", "1a", 0.5762, 0.6103, 0.2934], ["O", "1a", 0.5972, 0.8532, 0.5157], ["O", "1a", 0.6515, 0.1583, 0.961], ["O", "1a", 0.6938, 0.3946, 0.1932], ["O", "1a", 0.7176, 0.6418, 0.4196], ["O", "1a", 0.7184, 0.3998, 0.5365], ["O", "1a", 0.7474, 0.1624, 0.3092], ["O", "1a", 0.7317, 0.6083, 0.7585], ["O", "1a", 0.7592, 0.3766, 0.8721], ["O", "1a", 0.7384, 0.8511, 0.9639], ["O", "1a", 0.7781, 0.6189, 0.0888], ["O", "1a", 0.8291, 0.8365, 0.3125], ["O", "1a", 0.8046, 0.1574, 0.7795], ["O", "1a", 0.8972, 0.3889, 0.9959], ["O", "1a", 0.9191, 0.6341, 0.2152], ["O", "1a", 0.8999, 0.8468, 0.7808], ["O", "1a", 0.9236, 0.4152, 0.3319], ["O", "1a", 0.9377, 0.1565, 0.1084], ["O", "1a", 0.9456, 0.5868, 0.5622], ["O", "1a", 0.9496, 0.3594, 0.6791], ["O", "1a", 0.9809, 0.6142, 0.8974], ["O", "1a", 1.0214, 0.8523, 0.1174]], "relaxed_in": "r²SCAN+U (U = 1 eV on V)", "starting_structure": "a calculated one from the Materials Project"}, "ground_state": {"method": "r²SCAN+U", "program": "our DFT code", "energy_above_hull_meV_per_atom": 56, "magnetic_order": "ferromagnetic", "kind_of_order_is_decided_in_this_method": false}, "notes_on_the_results": {"notes": ["The basins leave out 3% of the cell, where the density is under 0.001 electrons per bohr³.", "The remaining notes are on the crystal's structure and ground state.", "The crystal's relaxation moved far from the starting structure.", "The magnetic order is undecided, since the lowest states are too close to rank with confidence."]}, "run_times": {"this_property": ["Our DFT code, r²SCAN+U single point with Bader charges (76 atoms, 48 k-points, spin-polarised): 14 min on 16 vCPUs (AMD EPYC)."]}}